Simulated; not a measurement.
{"formula": "Ru2Ge3", "space_group": "P-4c2", "property": "each d shell's own U and V, and the gap and moments with them", "method": {"name": "linear response for U and V in r²SCAN, starting from the crystal as relaxed in r²SCAN", "program": "dft", "settings": {"element": "Ru"}, "run_in": "r²SCAN+U", "as_run": ["The DFT code calculated U by linear response in r²SCAN, without spin and with no atom moved, and repeated that until U was self-consistent."], "by_quantity": ["band gap: r²SCAN with its own U and V; with U alone"], "in_general": "U, the repulsion within a d shell, and V, that with the ligands' p shells, come from their occupations' response to shifted levels, self-consistently in r²SCAN, on the ground state's structure and magnetic order. A U belongs to its functional and orbitals, here the 2+ ions'. Gaps missed measured ones by 0.4 eV on average in chlorides, bromides and chalcogenides, and 1 in oxides. MnF₂'s is over 3 eV too narrow. The DFT code calculates the states, their responses and each U and V. Our own scripts take means, gaps and orbitals' shares from its outputs, and the middle of any V that it gives only as a range.", "caveats": ["A U is meant for localised electrons, and where the d bands are wide, as in most alloys, it may make a gap or a moment worse. Our tests against measured gaps had only oxides, chalcogenides and halides.", "U and V are calculated, but the orbitals on which they act were chosen here partly for giving gaps nearer to some measured ones, perhaps including this crystal's."]}, "notes": ["A U is meant for localised electrons, and where the d bands are wide, as in most alloys, it may make a gap or a moment worse. Our tests against measured gaps had only oxides, chalcogenides and halides."], "structure": {"cell": {"a": 5.736, "c": 9.278}, "sites": [["Ru", "2a", 0, 0, 0.25], ["Ru", "2d", 0.5, 0.5, 0], ["Ru", "4i", 0, 0.5, 0.1233], ["Ge", "4e", 0.3265, 0.3265, 0.25], ["Ge", "8j", 0.1517, 0.2823, 0.9143]], "relaxed_in": "r²SCAN", "starting_structure": "a calculated one from the Materials Project"}, "values": {"mean_U_by_linear_response_in_r²SCAN_in_eV": 4.96, "mean_V_to_the_ligands_by_linear_response_in_r²SCAN_in_eV": null, "band_gap_by_r²SCAN+U+V_in_eV": "0.38 (with U alone)", "band_gap_by_r²SCAN+U_with_its_own_U_and_no_V_in_eV": 0.38, "largest_moment_of_an_atom_by_r²SCAN+U+V_in_μB": "0 (with U alone)"}, "notes_on_the_results": {"notes": ["The DFT code calculated U by linear response in r²SCAN, without spin and with no atom moved, and repeated that until U was self-consistent.", "U: Ru1 4.91, Ru2 5.01 and Ru3 4.97 eV. The term between neighbours, V, is calculated here only for bonds to C, N, P, As, Sb, O, S, Se, Te, F, Cl, Br or I, and these atoms have none.", "Raising the d levels of one Ru atom drives electrons out of its shell at 0.692 per eV with the potential held, and at 0.156 once the other electrons have responded, on average over the Ru atoms. U is roughly the difference of those two rates' reciprocals.", "Occupations of the natural d orbitals, out of 1: Ru1, 7.28 electrons, 0.85, 0.81, 0.74, 0.63, 0.61 of each spin; Ru2, 7.24 electrons, 0.84, 0.73 × 3, 0.60 of each spin; Ru3, 7.27 electrons, 0.85, 0.80, 0.73, 0.64, 0.62 of each spin.", "Band gap: U gives 0.38 eV, and plain r²SCAN gives 0.48 eV.", "Within 0.3 eV of the k-mesh's band edges, the valence band is 7% Ru d and 93% other orbitals, and the conduction band 73% Ru d and 27% other orbitals. Here d is counted on the 2+ ions' orbitals, and the other orbitals are all the rest, such as s bands and the other cations' empty shells."]}, "run_times": {"this_calculation": ["r²SCAN+U self-consistent Hubbard parameters by DFPT with ground states and bands (20 atoms, 2×2×2 k-mesh, 2-point q-mesh): 5.0 min on 32 vCPUs (Intel Xeon)."]}}